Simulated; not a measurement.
{"material": "Ta on CdSe(0001)", "family": "semiconductors under one contact", "design": {"semiconductor": "CdSe", "face": "(0001)", "contact": "Ta"}, "name": "Ta on CdSe(0001)", "semiconductor": "CdSe", "semiconductor_face": "(0001)", "contact": "Ta", "contact_structure": "bcc", "contact_space_group": "Im-3m", "spin": "none, so any magnetic order is left out", "terminating_element": null, "segregated_element": null, "method": "Periodic cells of alternating semiconductor and contact, each with two interfaces and its own orientation of the contact, which takes the strain. The learned potential PET-MAD chose each cell's endings and arrangement. Our DFT code then relaxed all but the semiconductor's middle in r²SCAN (PAW, 480 eV). A barrier joins r²SCAN's Fermi level to the bulk's HSE06 band edges through the electrostatic potential in that middle, with spin–orbit coupling in the valence edge. It is the named face's, and the interface energy is the mean of that face's and the opposite one's. The interface energy is against the bulk semiconductor and the strained contact, whose strain energy is the learned potential's, at the chemical potentials given, which are in the middle of any range that is left free, and against the pure element for any added atoms. That with no reservoir has each cell at the potentials that favour it least, of those that the two crystals allow. A relaxation has settled once its forces are under 0.12 eV/Å and the next step promises under 0.03 eV, or once they are under 0.35 eV/Å and two steps have gained under 0.03 eV.", "check_against_measurements": {"summary": "The calculated electron barriers were compared with 84 published values, for cleanly laid metals and a few silicides on 16 semiconductors, and their difference between two semiconductors under one contact was 0.42 eV off (root mean square), or 0.38 eV without two partly finished cases. Diamond, SiC, GaN and ZnO were then set aside, as their barriers had been 0.6 to 1.2 eV off in separate checks of changing the contact, and on the other eleven it was 0.30 eV off, against 0.58 eV for predicting none, with barriers that were 0.16 eV too low on average, and nearly 0.4 eV on ZnS, ZnTe and CdTe. The difference between two contacts on one III–V crystal was worse than predicting none, and so was that between two nitrides or other such compounds on Si or Ge. On Ge, counting a later comparison, six of the seven contacts that were calculated under 0.35 eV measure 0.49 to 0.60. The ordered alloys, InAs, GaSb, AlSb, AlP, BP, BAs, BeTe, CdSe, the polar faces of CdS, compound contacts on any of these but Si and Ge, hole barriers, interface energies and the effect of changing the face are unchecked.", "properties": {"electron barrier": {"bar": "missed, with an error in a change of 0.42 eV, against a bar of 0.40 and 1.50 for predicting no change, once two partly finished cases are counted", "least_change_taken_as_resolved": "0.45 eV"}}, "failed": {"a barrier's change between two contacts on one III–V crystal": "an error in a change of 0.22 eV, against a bar of 0.40 and 0.17 for predicting no change", "a barrier's change between two nitrides or other such compounds on Si or Ge": "an error in a change of 0.36 eV, against a bar of 0.40 and 0.26 for predicting no change"}}, "notes": ["on this polar face the barrier is rough, as the potential's slope in the semiconductor's middle is followed in a straight line to the face", "every interface is clean and at 0 K; the search lets the outer 3 to 4 Å of each crystal mix, which for a reactive metal can take up most or all of the contact, as that may be only 11 Å thick", "the search is short and can miss the lowest arrangement, and the barriers have no image lowering or band bending", "the k-mesh is shifted to leave out the zone's centre, so states at a band's very edge aren't sampled; a negative barrier means that the Fermi level lies in the band, and its size is rough", "VASP supplied the band edges' small steps from the k-mesh to the true extrema, and the spin–orbit shift", "the search could add or remove outer atoms, so the element that meets the contact needn't be the one that usually ends this face"], "caution": "Some of these results are doubtful; see the notes after them.", "electron_barrier_eV": -0.46, "hole_barrier_eV": 1.87, "hse06_band_gap_eV": 1.41, "interface_energy_J_per_m2": 0.12, "interface_energy_with_no_reservoir_J_per_m2": 0.71, "values_are": "means over the cells", "cells_without_a_result": 0, "barrier_standard_error_eV": 0.08, "barrier_standard_error_is": "from the 0.14 eV by which such a contact's cells usually scatter", "chemical_potentials_against_the_elements_eV": {"Cd": -0.76, "Se": -0.76, "Ta": 0.0}, "cells": [{"contact_face": "(110)", "contact_strains_percent": [5.0, 0.9], "area_angstrom2": 98.1, "formula": "Cd40Se49Ta72", "electron_barrier_eV": -0.61, "hole_barrier_eV": 2.03, "interface_energy_J_per_m2": 0.1, "rough_electron_barrier_at_the_opposite_face_eV": 0.5, "depth_of_the_deepest_atom_whose_bonding_differs_from_the_bulks_angstrom": 3.5, "k_mesh": [4, 2, 1], "largest_force_eV_per_angstrom": 0.101, "relaxation_settled": true, "thickest_mixed_layer_angstrom": 0.0, "contact_atoms": 72, "contact_atoms_over_3.6_angstrom_from_the_semiconductors": 48, "structure_from_the_learned_potential": {"lattice_angstrom": [[-8.692, 0.0, 0.0], [2.173, -11.292, 0.0], [2.263, -3.0, 39.328]], "species": ["Ta", "Ta", "Ta", "Ta", "Ta", "Ta", "Ta", "Ta", "Ta", "Ta", "Ta", "Ta", "Ta", "Ta", "Ta", "Ta", "Ta", "Ta", "Ta", "Ta", "Ta", "Ta", "Ta", "Ta", "Se", "Se", "Se", "Se", "Se", "Se", "Cd", "Cd", "Cd", "Cd", "Se", "Se", "Se", "Se", "Se", "Se", "Cd", "Cd", "Cd", "Cd", "Cd", "Cd", "Se", "Se", "Se", "Se", "Se", "Se", "Cd", "Cd", "Cd", "Cd", "Cd", "Cd", "Se", "Se", "Se", "Se", "Se", "Se", "Cd", "Cd", "Cd", "Cd", "Cd", "Cd", "Se", "Se", "Se", "Se", "Se", "Se", "Cd", "Cd", "Cd", "Cd", "Cd", "Cd", "Se", "Se", "Se", "Se", "Se", "Se", "Cd", "Cd", "Cd", "Cd", "Cd", "Cd", "Se", "Se", "Se", "Se", "Se", "Se", "Cd", "Cd", "Cd", "Cd", "Cd", "Cd", "Se", "Se", "Se", "Se", "Se", "Se", "Se", "Ta", "Ta", "Ta", "Ta", "Ta", "Ta", "Ta", "Ta", "Ta", "Ta", "Ta", "Ta", "Ta", "Ta", "Ta", "Ta", "Ta", "Ta", "Ta", "Ta", "Ta", "Ta", "Ta", "Ta", "Ta", "Ta", "Ta", "Ta", "Ta", "Ta", "Ta", "Ta", "Ta", "Ta", "Ta", "Ta", "Ta", "Ta", "Ta", "Ta", "Ta", "Ta", "Ta", "Ta", "Ta", "Ta", "Ta", "Ta"], "cartesian_positions_angstrom": [[-6.056, -8.881, -16.572], [-6.208, -0.462, -16.56], [0.653, -6.069, -16.528], [-2.237, -6.076, -16.508], [-1.338, -3.215, -16.49], [-4.201, -3.292, -16.496], [-7.117, -3.277, -16.472], [-5.138, -6.075, -16.477], [-0.442, -0.409, -16.456], [-3.321, -0.438, -16.456], [-3.133, -8.914, -16.446], [-0.261, -8.911, -16.427], [-5.081, -10.336, -14.394], [-7.063, -7.487, -14.307], [-5.228, -1.898, -14.304], [-0.343, -4.594, -14.285], [-1.215, -7.382, -14.261], [-8.051, -1.788, -14.259], [-3.229, -4.737, -14.263], [-4.146, -7.517, -14.219], [-6.077, -4.726, -14.206], [-2.301, -1.818, -14.181], [0.722, -10.292, -14.181], [-2.162, -10.322, -14.158], [-6.207, -0.368, -12.486], [-5.969, -8.935, -12.472], [0.805, -5.912, -12.43], [-3.997, -3.138, -12.4], [-0.783, -2.853, -12.347], [-2.598, -8.474, -12.335], [-6.786, -3.106, -11.73], [-4.464, -6.203, -11.651], [-2.871, -0.177, -11.652], [0.09, -8.618, -11.636], [-2.036, -11.335, -9.317], [2.172, -11.31, -9.506], [-4.421, -7.384, -9.267], [0.011, -7.631, -9.242], [-6.56, -3.716, -9.255], [-2.179, -3.782, -9.402], [-6.493, -8.93, -8.406], [-0.113, -5.008, -8.436], [-2.238, -8.802, -8.447], [-4.262, -4.877, -8.351], [-6.56, -1.135, -8.435], [-2.0, -1.346, -8.382], [-6.519, -8.782, -5.757], [0.0, -5.018, -5.757], [-2.173, -8.782, -5.757], [-4.346, -5.018, -5.757], [-6.519, -1.255, -5.757], [-2.173, -1.255, -5.757], [-4.346, -7.528, -4.877], [-6.519, -3.764, -4.877], [0.0, -7.528, -4.877], [-2.173, -3.764, -4.877], [-4.346, 0.0, -4.877], [0.0, 0.0, -4.877], [-4.346, -7.528, -2.212], [-6.519, -3.764, -2.212], [0.0, -7.528, -2.212], [-2.173, -3.764, -2.212], [-4.346, 0.0, -2.212], [0.0, 0.0, -2.212], [-6.519, -8.782, -1.332], [0.0, -5.018, -1.332], [-2.173, -8.782, -1.332], [-4.346, -5.018, -1.332], [-6.519, -1.255, -1.332], [-2.173, -1.255, -1.332], [-6.519, -8.782, 1.332], [0.0, -5.018, 1.332], [-2.173, -8.782, 1.332], [-4.346, -5.018, 1.332], [-6.519, -1.255, 1.332], [-2.173, -1.255, 1.332], [-4.346, -7.528, 2.212], [-6.519, -3.764, 2.212], [0.0, -7.528, 2.212], [-2.173, -3.764, 2.212], [-4.346, 0.0, 2.212], [0.0, 0.0, 2.212], [-4.346, -7.528, 4.877], [-6.519, -3.764, 4.877], [0.0, -7.528, 4.877], [-2.173, -3.764, 4.877], [-4.346, 0.0, 4.877], [0.0, 0.0, 4.877], [-6.519, -8.782, 5.757], [0.0, -5.018, 5.757], [-2.173, -8.782, 5.757], [-4.346, -5.018, 5.757], [-6.519, -1.255, 5.757], [-2.173, -1.255, 5.757], [-6.518, -8.795, 8.429], [0.046, -5.0, 8.442], [-2.163, -8.784, 8.402], [-4.357, -5.029, 8.415], [-6.577, -1.285, 8.495], [-2.191, -1.282, 8.493], [-2.213, -11.294, 9.181], [-2.158, -3.816, 9.207], [0.014, -7.519, 9.191], [-4.338, -7.531, 9.199], [-6.494, -3.791, 9.393], [2.125, -11.285, 9.37], [-2.438, -4.304, 11.854], [-0.453, -7.33, 11.848], [-2.341, -10.992, 11.883], [-4.235, -7.911, 11.886], [1.4, -10.302, 11.904], [-6.101, -4.946, 11.936], [-7.912, -2.055, 11.988], [-1.974, -6.229, 13.64], [-2.851, -9.117, 13.69], [-3.979, -3.422, 13.746], [0.026, -9.058, 13.72], [-3.035, -0.645, 13.779], [-4.85, -6.262, 13.769], [-5.762, -9.064, 13.763], [-6.001, -0.712, 13.77], [0.959, -6.224, 13.77], [-1.014, -3.324, 13.784], [-0.162, -0.575, 13.844], [-6.853, -3.439, 13.857], [-2.958, -4.828, 15.936], [-1.872, -10.515, 15.95], [-0.97, -7.656, 15.949], [-3.859, -7.684, 15.971], [-4.762, -10.492, 15.969], [-6.763, -7.667, 15.967], [-0.076, -4.844, 15.976], [-4.952, -2.029, 16.003], [-2.063, -2.02, 16.016], [1.012, -10.462, 16.037], [-5.856, -4.868, 16.051], [-7.859, -2.019, 16.077], [-6.853, -3.443, 18.314], [-3.952, -3.448, 18.277], [-1.058, -3.439, 18.286], [0.933, -6.261, 18.271], [-4.856, -6.272, 18.285], [-1.967, -6.261, 18.25], [-5.773, -9.078, 18.264], [-2.871, -9.082, 18.254], [0.014, -9.071, 18.281], [-0.171, -0.605, 18.316], [-5.957, -0.61, 18.275], [-3.063, -0.605, 18.287], [-5.855, -4.85, 20.569], [-2.948, -4.866, 20.542], [-0.059, -4.845, 20.564], [-6.768, -7.66, 20.547], [-3.87, -7.674, 20.549], [-0.972, -7.672, 20.543], [-4.781, -10.485, 20.531], [-1.88, -10.493, 20.558], [1.015, -10.495, 20.566], [-7.865, -2.024, 20.585], [-4.956, -2.026, 20.531], [-2.063, -2.026, 20.576]]}, "structure_relaxed_in_r2scan": {"lattice_angstrom": [[-8.692, 0.0, 0.0], [2.173, -11.292, 0.0], [2.272, -2.983, 39.308]], "species": ["Ta", "Ta", "Ta", "Ta", "Ta", "Ta", "Ta", "Ta", "Ta", "Ta", "Ta", "Ta", "Ta", "Ta", "Ta", "Ta", "Ta", "Ta", "Ta", "Ta", "Ta", "Ta", "Ta", "Ta", "Se", "Se", "Se", "Se", "Se", "Se", "Cd", "Cd", "Cd", "Cd", "Se", "Se", "Se", "Se", "Se", "Se", "Cd", "Cd", "Cd", "Cd", "Cd", "Cd", "Se", "Se", "Se", "Se", "Se", "Se", "Cd", "Cd", "Cd", "Cd", "Cd", "Cd", "Se", "Se", "Se", "Se", "Se", "Se", "Cd", "Cd", "Cd", "Cd", "Cd", "Cd", "Se", "Se", "Se", "Se", "Se", "Se", "Cd", "Cd", "Cd", "Cd", "Cd", "Cd", "Se", "Se", "Se", "Se", "Se", "Se", "Cd", "Cd", "Cd", "Cd", "Cd", "Cd", "Se", "Se", "Se", "Se", "Se", "Se", "Cd", "Cd", "Cd", "Cd", "Cd", "Cd", "Se", "Se", "Se", "Se", "Se", "Se", "Se", "Ta", "Ta", "Ta", "Ta", "Ta", "Ta", "Ta", "Ta", "Ta", "Ta", "Ta", "Ta", "Ta", "Ta", "Ta", "Ta", "Ta", "Ta", "Ta", "Ta", "Ta", "Ta", "Ta", "Ta", "Ta", "Ta", "Ta", "Ta", "Ta", "Ta", "Ta", "Ta", "Ta", "Ta", "Ta", "Ta", "Ta", "Ta", "Ta", "Ta", "Ta", "Ta", "Ta", "Ta", "Ta", "Ta", "Ta", "Ta"], "cartesian_positions_angstrom": [[-6.057, -8.889, -16.594], [-6.207, -0.476, -16.583], [0.653, -6.083, -16.531], [-2.239, -6.098, -16.544], [-1.339, -3.23, -16.52], [-4.221, -3.283, -16.524], [-7.127, -3.289, -16.496], [-5.145, -6.086, -16.506], [-0.45, -0.424, -16.498], [-3.332, -0.45, -16.45], [-3.134, -8.927, -16.49], [-0.265, -8.922, -16.443], [-5.062, -10.345, -14.426], [-7.058, -7.48, -14.316], [-5.224, -1.894, -14.308], [-0.372, -4.58, -14.301], [-1.196, -7.372, -14.272], [-8.043, -1.768, -14.277], [-3.212, -4.776, -14.309], [-4.121, -7.529, -14.248], [-6.045, -4.729, -14.215], [-2.288, -1.813, -14.202], [0.742, -10.316, -14.216], [-2.116, -10.33, -14.17], [-6.194, -0.345, -12.478], [-5.942, -8.954, -12.489], [0.833, -5.852, -12.43], [-3.971, -3.205, -12.427], [-0.774, -2.807, -12.341], [-2.617, -8.494, -12.349], [-6.778, -3.087, -11.774], [-4.494, -6.203, -11.684], [-2.898, -0.196, -11.668], [0.079, -8.563, -11.72], [-2.027, -11.343, -9.31], [2.168, -11.303, -9.505], [-4.422, -7.386, -9.269], [0.003, -7.628, -9.257], [-6.549, -3.718, -9.258], [-2.171, -3.786, -9.372], [-6.507, -8.915, -8.426], [-0.086, -5.016, -8.457], [-2.239, -8.798, -8.468], [-4.271, -4.879, -8.362], [-6.555, -1.148, -8.461], [-1.994, -1.348, -8.386], [-6.519, -8.782, -5.757], [0.0, -5.018, -5.757], [-2.173, -8.782, -5.757], [-4.346, -5.018, -5.757], [-6.519, -1.255, -5.757], [-2.173, -1.255, -5.757], [-4.346, -7.528, -4.877], [-6.519, -3.764, -4.877], [0.0, -7.528, -4.877], [-2.173, -3.764, -4.877], [-4.346, 0.0, -4.877], [0.0, 0.0, -4.877], [-4.346, -7.528, -2.212], [-6.519, -3.764, -2.212], [0.0, -7.528, -2.212], [-2.173, -3.764, -2.212], [-4.346, 0.0, -2.212], [0.0, 0.0, -2.212], [-6.519, -8.782, -1.332], [0.0, -5.018, -1.332], [-2.173, -8.782, -1.332], [-4.346, -5.018, -1.332], [-6.519, -1.255, -1.332], [-2.173, -1.255, -1.332], [-6.519, -8.782, 1.332], [0.0, -5.018, 1.332], [-2.173, -8.782, 1.332], [-4.346, -5.018, 1.332], [-6.519, -1.255, 1.332], [-2.173, -1.255, 1.332], [-4.346, -7.528, 2.212], [-6.519, -3.764, 2.212], [0.0, -7.528, 2.212], [-2.173, -3.764, 2.212], [-4.346, 0.0, 2.212], [0.0, 0.0, 2.212], [-4.346, -7.528, 4.877], [-6.519, -3.764, 4.877], [0.0, -7.528, 4.877], [-2.173, -3.764, 4.877], [-4.346, 0.0, 4.877], [0.0, 0.0, 4.877], [-6.519, -8.782, 5.757], [0.0, -5.018, 5.757], [-2.173, -8.782, 5.757], [-4.346, -5.018, 5.757], [-6.519, -1.255, 5.757], [-2.173, -1.255, 5.757], [-6.477, -8.79, 8.417], [0.039, -4.98, 8.426], [-2.143, -8.769, 8.398], [-4.371, -5.002, 8.407], [-6.529, -1.264, 8.481], [-2.158, -1.263, 8.481], [-2.173, -11.277, 9.225], [-2.168, -3.798, 9.231], [0.051, -7.511, 9.176], [-4.316, -7.504, 9.23], [-6.519, -3.764, 9.425], [2.173, -11.294, 9.392], [-2.445, -4.338, 11.863], [-0.375, -7.286, 11.819], [-2.216, -10.875, 11.931], [-4.06, -7.805, 11.927], [1.515, -10.262, 11.879], [-6.053, -4.904, 11.943], [-7.952, -2.081, 11.963], [-1.996, -6.287, 13.631], [-2.898, -9.156, 13.779], [-4.01, -3.428, 13.756], [-0.021, -9.083, 13.677], [-3.016, -0.706, 13.818], [-4.892, -6.261, 13.803], [-5.802, -8.985, 13.78], [-5.951, -0.761, 13.797], [0.979, -6.254, 13.768], [-1.077, -3.294, 13.783], [-0.168, -0.576, 13.837], [-6.884, -3.434, 13.868], [-2.989, -4.875, 15.931], [-1.886, -10.531, 15.987], [-1.006, -7.688, 15.936], [-3.881, -7.695, 16.01], [-4.796, -10.522, 15.977], [-6.801, -7.681, 16.035], [-0.103, -4.849, 15.984], [-4.979, -2.061, 16.047], [-2.08, -2.023, 16.063], [0.983, -10.46, 16.028], [-5.884, -4.877, 16.067], [-7.883, -2.032, 16.095], [-6.887, -3.468, 18.316], [-3.984, -3.467, 18.253], [-1.09, -3.469, 18.273], [0.898, -6.286, 18.261], [-4.889, -6.294, 18.283], [-1.994, -6.288, 18.218], [-5.803, -9.094, 18.267], [-2.891, -9.09, 18.244], [-0.02, -9.08, 18.262], [-0.191, -0.61, 18.313], [-5.984, -0.618, 18.273], [-3.084, -0.625, 18.266], [-5.866, -4.861, 20.543], [-2.962, -4.875, 20.51], [-0.078, -4.84, 20.55], [-6.779, -7.67, 20.535], [-3.882, -7.673, 20.524], [-0.994, -7.678, 20.525], [-4.796, -10.489, 20.514], [-1.891, -10.482, 20.531], [1.001, -10.512, 20.553], [-7.88, -2.03, 20.571], [-4.974, -2.032, 20.51], [-2.072, -2.042, 20.559]]}}, {"contact_face": "(110)", "contact_strains_percent": [5.8, 0.1], "area_angstrom2": 65.4, "formula": "Cd27Se34Ta48", "electron_barrier_eV": -0.37, "hole_barrier_eV": 1.78, "interface_energy_J_per_m2": 0.02, "rough_electron_barrier_at_the_opposite_face_eV": 0.3, "depth_of_the_deepest_atom_whose_bonding_differs_from_the_bulks_angstrom": 3.4, "k_mesh": [4, 4, 1], "largest_force_eV_per_angstrom": 0.089, "relaxation_settled": true, "thickest_mixed_layer_angstrom": 0.0, "contact_atoms": 48, "contact_atoms_over_3.6_angstrom_from_the_semiconductors": 32, "structure_from_the_learned_potential": {"lattice_angstrom": [[0.0, 7.528, 0.0], [-8.692, 0.0, 0.0], [-2.805, 2.931, 39.433]], "species": ["Ta", "Ta", "Ta", "Ta", "Ta", "Ta", "Ta", "Ta", "Ta", "Ta", "Ta", "Ta", "Ta", "Ta", "Ta", "Ta", "Se", "Se", "Se", "Se", "Cd", "Cd", "Cd", "Se", "Se", "Se", "Se", "Cd", "Cd", "Cd", "Cd", "Se", "Se", "Se", "Se", "Cd", "Cd", "Cd", "Cd", "Se", "Se", "Se", "Se", "Cd", "Cd", "Cd", "Cd", "Se", "Se", "Se", "Se", "Cd", "Cd", "Cd", "Cd", "Se", "Se", "Se", "Se", "Cd", "Cd", "Cd", "Cd", "Se", "Se", "Se", "Se", "Cd", "Cd", "Cd", "Cd", "Se", "Se", "Se", "Se", "Se", "Se", "Ta", "Ta", "Ta", "Ta", "Ta", "Ta", "Ta", "Ta", "Ta", "Ta", "Ta", "Ta", "Ta", "Ta", "Ta", "Ta", "Ta", "Ta", "Ta", "Ta", "Ta", "Ta", "Ta", "Ta", "Ta", "Ta", "Ta", "Ta", "Ta", "Ta", "Ta", "Ta"], "cartesian_positions_angstrom": [[-3.976, 3.819, -16.661], [-0.671, 4.8, -16.646], [-7.256, 2.876, -16.59], [-2.853, 6.667, -16.57], [-6.091, 5.733, -16.579], [-5.057, 1.013, -16.57], [-8.278, 0.08, -16.516], [-1.749, 1.952, -16.525], [-2.312, 4.322, -14.479], [-5.603, 3.366, -14.465], [-7.732, 5.259, -14.376], [-3.424, 1.495, -14.326], [-4.472, 6.192, -14.316], [-1.232, 7.074, -14.309], [-6.625, 0.611, -14.235], [-0.15, 2.428, -14.161], [-3.953, 3.826, -12.618], [-0.78, 4.898, -12.53], [-6.258, 6.034, -12.435], [-1.766, 1.256, -12.365], [-6.997, 3.156, -11.839], [-4.585, 0.717, -11.796], [-8.015, 0.453, -11.61], [-6.564, 3.714, -9.319], [-4.34, 0.064, -9.3], [-2.202, 3.761, -9.473], [-8.667, 7.542, -9.165], [-6.48, 6.253, -8.418], [-8.84, 2.602, -8.377], [-2.184, 6.146, -8.442], [-4.265, 2.601, -8.391], [-6.519, 6.273, -5.757], [-8.692, 2.509, -5.757], [-2.173, 6.273, -5.757], [-4.346, 2.509, -5.757], [-4.346, 0.0, -4.877], [-6.519, 3.764, -4.877], [0.0, 0.0, -4.877], [-2.173, 3.764, -4.877], [-4.346, 0.0, -2.212], [-6.519, 3.764, -2.212], [0.0, 0.0, -2.212], [-2.173, 3.764, -2.212], [-6.519, 6.273, -1.332], [-8.692, 2.509, -1.332], [-2.173, 6.273, -1.332], [-4.346, 2.509, -1.332], [-6.519, 6.273, 1.332], [-8.692, 2.509, 1.332], [-2.173, 6.273, 1.332], [-4.346, 2.509, 1.332], [-4.346, 0.0, 2.212], [-6.519, 3.764, 2.212], [0.0, 0.0, 2.212], [-2.173, 3.764, 2.212], [-4.346, 0.0, 4.877], [-6.519, 3.764, 4.877], [0.0, 0.0, 4.877], [-2.173, 3.764, 4.877], [-6.519, 6.273, 5.757], [-8.692, 2.509, 5.757], [-2.173, 6.273, 5.757], [-4.346, 2.509, 5.757], [-6.542, 6.282, 8.406], [-8.729, 2.464, 8.492], [-2.162, 6.311, 8.438], [-4.342, 2.46, 8.437], [-6.552, 3.768, 9.175], [-4.359, 7.486, 9.276], [-2.199, 3.781, 9.226], [0.003, 7.475, 9.451], [-8.262, 5.68, 11.738], [-5.685, 3.697, 11.765], [-2.578, 4.518, 11.825], [-4.928, 7.058, 11.936], [-7.546, 1.419, 11.96], [-1.954, 0.865, 12.021], [-7.741, 3.875, 13.556], [-4.522, 4.947, 13.6], [-1.307, 5.856, 13.639], [-6.843, 6.793, 13.644], [-5.641, 1.982, 13.686], [-2.409, 2.938, 13.809], [-3.487, 0.204, 13.916], [-0.295, 1.143, 13.954], [-6.216, 4.406, 15.873], [-8.381, 6.281, 15.951], [-2.945, 5.331, 15.954], [-0.74, 3.49, 15.94], [-4.061, 2.537, 15.998], [-5.171, 7.197, 16.022], [-7.245, 1.608, 16.024], [-1.884, 0.644, 16.132], [-7.828, 3.944, 18.242], [-0.219, 1.128, 18.304], [-1.319, 5.809, 18.256], [-2.401, 3.006, 18.274], [-3.511, 0.157, 18.306], [-4.591, 4.867, 18.249], [-5.661, 2.061, 18.284], [-6.762, 6.75, 18.272], [-0.785, 3.47, 20.572], [-1.854, 0.647, 20.555], [-2.961, 5.339, 20.57], [-4.022, 2.537, 20.581], [-5.126, 7.228, 20.546], [-6.201, 4.405, 20.568], [-7.294, 1.597, 20.568], [-8.392, 6.274, 20.535]]}, "structure_relaxed_in_r2scan": {"lattice_angstrom": [[0.0, 7.528, 0.0], [-8.692, 0.0, 0.0], [-2.798, 2.917, 39.411]], "species": ["Ta", "Ta", "Ta", "Ta", "Ta", "Ta", "Ta", "Ta", "Ta", "Ta", "Ta", "Ta", "Ta", "Ta", "Ta", "Ta", "Se", "Se", "Se", "Se", "Cd", "Cd", "Cd", "Se", "Se", "Se", "Se", "Cd", "Cd", "Cd", "Cd", "Se", "Se", "Se", "Se", "Cd", "Cd", "Cd", "Cd", "Se", "Se", "Se", "Se", "Cd", "Cd", "Cd", "Cd", "Se", "Se", "Se", "Se", "Cd", "Cd", "Cd", "Cd", "Se", "Se", "Se", "Se", "Cd", "Cd", "Cd", "Cd", "Se", "Se", "Se", "Se", "Cd", "Cd", "Cd", "Cd", "Se", "Se", "Se", "Se", "Se", "Se", "Ta", "Ta", "Ta", "Ta", "Ta", "Ta", "Ta", "Ta", "Ta", "Ta", "Ta", "Ta", "Ta", "Ta", "Ta", "Ta", "Ta", "Ta", "Ta", "Ta", "Ta", "Ta", "Ta", "Ta", "Ta", "Ta", "Ta", "Ta", "Ta", "Ta", "Ta", "Ta"], "cartesian_positions_angstrom": [[-3.973, 3.839, -16.704], [-0.669, 4.793, -16.67], [-7.247, 2.882, -16.602], [-2.856, 6.682, -16.64], [-6.088, 5.747, -16.605], [-5.055, 1.015, -16.619], [-8.274, 0.08, -16.552], [-1.758, 1.968, -16.57], [-2.303, 4.326, -14.502], [-5.632, 3.329, -14.47], [-7.713, 5.242, -14.401], [-3.422, 1.481, -14.366], [-4.423, 6.208, -14.365], [-1.259, 7.055, -14.334], [-6.603, 0.608, -14.273], [-0.135, 2.416, -14.195], [-3.963, 3.839, -12.629], [-0.775, 4.903, -12.525], [-6.205, 6.049, -12.46], [-1.774, 1.275, -12.39], [-7.059, 3.153, -11.852], [-4.621, 0.772, -11.812], [-8.044, 0.389, -11.672], [-6.572, 3.712, -9.314], [-4.336, 0.063, -9.302], [-2.21, 3.762, -9.44], [-8.665, 7.546, -9.172], [-6.478, 6.256, -8.436], [-8.834, 2.597, -8.388], [-2.174, 6.163, -8.464], [-4.282, 2.592, -8.402], [-6.519, 6.273, -5.757], [-8.692, 2.509, -5.757], [-2.173, 6.273, -5.757], [-4.346, 2.509, -5.757], [-4.346, 0.0, -4.877], [-6.519, 3.764, -4.877], [0.0, 0.0, -4.877], [-2.173, 3.764, -4.877], [-4.346, 0.0, -2.212], [-6.519, 3.764, -2.212], [0.0, 0.0, -2.212], [-2.173, 3.764, -2.212], [-6.519, 6.273, -1.332], [-8.692, 2.509, -1.332], [-2.173, 6.273, -1.332], [-4.346, 2.509, -1.332], [-6.519, 6.273, 1.332], [-8.692, 2.509, 1.332], [-2.173, 6.273, 1.332], [-4.346, 2.509, 1.332], [-4.346, 0.0, 2.212], [-6.519, 3.764, 2.212], [0.0, 0.0, 2.212], [-2.173, 3.764, 2.212], [-4.346, 0.0, 4.877], [-6.519, 3.764, 4.877], [0.0, 0.0, 4.877], [-2.173, 3.764, 4.877], [-6.519, 6.273, 5.757], [-8.692, 2.509, 5.757], [-2.173, 6.273, 5.757], [-4.346, 2.509, 5.757], [-6.569, 6.293, 8.409], [-8.717, 2.472, 8.459], [-2.151, 6.306, 8.42], [-4.346, 2.47, 8.421], [-6.547, 3.777, 9.194], [-4.355, 7.476, 9.259], [-2.187, 3.772, 9.23], [-0.021, 7.506, 9.509], [-8.253, 5.652, 11.777], [-5.661, 3.632, 11.787], [-2.584, 4.537, 11.816], [-4.937, 7.049, 11.936], [-7.548, 1.428, 11.974], [-1.985, 0.989, 11.946], [-7.692, 3.831, 13.617], [-4.512, 4.896, 13.625], [-1.284, 5.741, 13.688], [-6.823, 6.748, 13.682], [-5.609, 1.906, 13.713], [-2.409, 2.936, 13.792], [-3.434, 0.167, 13.879], [-0.308, 1.092, 13.935], [-6.193, 4.376, 15.931], [-8.358, 6.26, 15.972], [-2.955, 5.317, 15.966], [-0.726, 3.456, 15.976], [-4.044, 2.505, 16.026], [-5.146, 7.183, 16.012], [-7.243, 1.567, 16.046], [-1.872, 0.609, 16.119], [-7.834, 3.952, 18.213], [-0.225, 1.152, 18.28], [-1.323, 5.82, 18.241], [-2.41, 3.031, 18.256], [-3.52, 0.169, 18.273], [-4.6, 4.88, 18.231], [-5.65, 2.101, 18.248], [-6.764, 6.752, 18.268], [-0.809, 3.486, 20.559], [-1.858, 0.666, 20.54], [-2.964, 5.363, 20.57], [-4.005, 2.574, 20.538], [-5.118, 7.258, 20.521], [-6.204, 4.431, 20.536], [-7.297, 1.613, 20.535], [-8.412, 6.289, 20.508]]}}, {"contact_face": "(110)", "contact_strains_percent": [2.3, -4.4], "area_angstrom2": 98.1, "formula": "Cd41Se50Ta78", "electron_barrier_eV": -0.39, "hole_barrier_eV": 1.81, "interface_energy_J_per_m2": 0.24, "rough_electron_barrier_at_the_opposite_face_eV": 0.25, "k_mesh": [4, 2, 1], "largest_force_eV_per_angstrom": 0.041, "relaxation_settled": true, "thickest_mixed_layer_angstrom": 0.0, "contact_atoms": 78, "contact_atoms_over_3.6_angstrom_from_the_semiconductors": 52, "structure_from_the_learned_potential": {"lattice_angstrom": [[-8.692, 0.0, 0.0], [2.173, -11.292, 0.0], [0.108, 2.024, 39.919]], "species": ["Ta", "Ta", "Ta", "Ta", "Ta", "Ta", "Ta", "Ta", "Ta", "Ta", "Ta", "Ta", "Ta", "Ta", "Ta", "Ta", "Ta", "Ta", "Ta", "Ta", "Ta", "Ta", "Ta", "Ta", "Ta", "Ta", "Se", "Se", "Se", "Se", "Se", "Se", "Cd", "Cd", "Cd", "Cd", "Cd", "Se", "Se", "Se", "Se", "Se", "Se", "Cd", "Cd", "Cd", "Cd", "Cd", "Cd", "Se", "Se", "Se", "Se", "Se", "Se", "Cd", "Cd", "Cd", "Cd", "Cd", "Cd", "Se", "Se", "Se", "Se", "Se", "Se", "Cd", "Cd", "Cd", "Cd", "Cd", "Cd", "Se", "Se", "Se", "Se", "Se", "Se", "Cd", "Cd", "Cd", "Cd", "Cd", "Cd", "Se", "Se", "Se", "Se", "Se", "Se", "Cd", "Cd", "Cd", "Cd", "Cd", "Cd", "Se", "Se", "Se", "Se", "Se", "Se", "Cd", "Cd", "Cd", "Cd", "Cd", "Cd", "Se", "Se", "Se", "Se", "Se", "Se", "Se", "Se", "Ta", "Ta", "Ta", "Ta", "Ta", "Ta", "Ta", "Ta", "Ta", "Ta", "Ta", "Ta", "Ta", "Ta", "Ta", "Ta", "Ta", "Ta", "Ta", "Ta", "Ta", "Ta", "Ta", "Ta", "Ta", "Ta", "Ta", "Ta", "Ta", "Ta", "Ta", "Ta", "Ta", "Ta", "Ta", "Ta", "Ta", "Ta", "Ta", "Ta", "Ta", "Ta", "Ta", "Ta", "Ta", "Ta", "Ta", "Ta", "Ta", "Ta", "Ta", "Ta"], "cartesian_positions_angstrom": [[-5.699, -8.856, -16.807], [-3.384, -10.599, -16.787], [-0.059, -0.174, -16.775], [-0.248, -9.742, -16.776], [-3.251, -1.064, -16.734], [-2.516, -7.97, -16.735], [-7.243, -4.528, -16.676], [0.645, -7.124, -16.702], [-4.044, -3.662, -16.66], [-0.873, -2.775, -16.673], [-6.413, -1.923, -16.67], [-4.871, -6.244, -16.656], [-1.696, -5.378, -16.634], [1.4, -9.312, -14.552], [-4.975, -10.99, -14.486], [-4.098, -8.402, -14.462], [-5.658, -4.176, -14.404], [-1.862, -10.188, -14.442], [-1.713, -0.571, -14.436], [-0.92, -7.589, -14.365], [-4.845, -1.49, -14.347], [-2.41, -3.201, -14.327], [-0.043, -5.002, -14.266], [-6.444, -6.754, -14.29], [-8.015, -2.32, -14.29], [-3.242, -5.798, -14.256], [-5.67, -9.154, -12.611], [-0.131, -9.751, -12.587], [-4.167, -3.493, -12.449], [-2.625, -7.744, -12.452], [-6.642, -1.142, -12.407], [-1.115, -1.917, -12.363], [-7.282, -3.98, -11.819], [0.534, -6.857, -11.819], [-4.002, -0.49, -11.726], [-1.58, -4.691, -11.727], [-5.124, -6.448, -11.68], [-6.55, -3.725, -9.313], [0.051, -7.517, -9.325], [-4.437, -7.441, -9.302], [-2.133, -3.836, -9.278], [-4.271, -0.046, -9.21], [2.196, -11.261, -9.508], [-6.519, -8.906, -8.403], [0.039, -5.047, -8.348], [-2.196, -8.733, -8.481], [-4.351, -4.97, -8.372], [-6.625, -1.157, -8.424], [-1.964, -1.231, -8.407], [-6.519, -8.782, -5.757], [0.0, -5.018, -5.757], [-2.173, -8.782, -5.757], [-4.346, -5.018, -5.757], [-6.519, -1.255, -5.757], [-2.173, -1.255, -5.757], [-4.346, -7.528, -4.877], [-6.519, -3.764, -4.877], [0.0, -7.528, -4.877], [-2.173, -3.764, -4.877], [-4.346, 0.0, -4.877], [0.0, 0.0, -4.877], [-4.346, -7.528, -2.212], [-6.519, -3.764, -2.212], [0.0, -7.528, -2.212], [-2.173, -3.764, -2.212], [-4.346, 0.0, -2.212], [0.0, 0.0, -2.212], [-6.519, -8.782, -1.332], [0.0, -5.018, -1.332], [-2.173, -8.782, -1.332], [-4.346, -5.018, -1.332], [-6.519, -1.255, -1.332], [-2.173, -1.255, -1.332], [-6.519, -8.782, 1.332], [0.0, -5.018, 1.332], [-2.173, -8.782, 1.332], [-4.346, -5.018, 1.332], [-6.519, -1.255, 1.332], [-2.173, -1.255, 1.332], [-4.346, -7.528, 2.212], [-6.519, -3.764, 2.212], [0.0, -7.528, 2.212], [-2.173, -3.764, 2.212], [-4.346, 0.0, 2.212], [0.0, 0.0, 2.212], [-4.346, -7.528, 4.877], [-6.519, -3.764, 4.877], [0.0, -7.528, 4.877], [-2.173, -3.764, 4.877], [-4.346, 0.0, 4.877], [0.0, 0.0, 4.877], [-6.519, -8.782, 5.757], [0.0, -5.018, 5.757], [-2.173, -8.782, 5.757], [-4.346, -5.018, 5.757], [-6.519, -1.255, 5.757], [-2.173, -1.255, 5.757], [-6.509, -8.822, 8.392], [-0.015, -5.036, 8.467], [-2.057, -8.715, 8.462], [-4.4, -5.061, 8.41], [-6.495, -1.278, 8.398], [-2.188, -1.309, 8.538], [-4.319, -7.572, 9.156], [-6.498, -11.318, 9.203], [-2.19, -11.244, 9.198], [-6.529, -3.786, 9.338], [-2.219, -3.849, 9.338], [0.131, -7.521, 9.472], [-5.478, -2.76, 11.728], [-7.331, -6.246, 11.747], [0.464, -9.445, 11.72], [-4.709, -8.212, 11.76], [-3.036, -4.829, 11.835], [-0.161, -3.215, 11.853], [-2.465, -10.814, 11.905], [-7.868, -0.187, 11.907], [-6.376, -9.468, 13.577], [-7.177, -2.419, 13.644], [-0.01, -7.665, 13.648], [-3.986, -1.588, 13.659], [-5.639, -6.81, 13.693], [-4.8, -4.228, 13.712], [-3.148, -8.628, 13.714], [-1.768, -3.376, 13.748], [-0.861, -0.796, 13.737], [-0.835, -10.306, 13.754], [0.614, -4.972, 13.797], [-4.07, -11.166, 13.865], [-2.335, -6.082, 13.901], [-4.843, -9.008, 15.989], [-5.54, -2.056, 16.016], [-7.194, -7.247, 16.007], [-0.052, -2.912, 16.051], [0.712, -9.863, 16.035], [-6.386, -4.65, 16.06], [-4.036, -6.419, 16.057], [-7.912, -0.322, 16.051], [-2.385, -1.2, 16.079], [-1.629, -8.139, 16.067], [-3.232, -3.824, 16.089], [-2.484, -10.744, 16.1], [-0.844, -5.515, 16.146], [-0.92, -10.313, 18.434], [-3.96, -1.624, 18.453], [-1.616, -3.352, 18.473], [-2.442, -5.975, 18.457], [-3.273, -8.587, 18.418], [-4.115, -11.184, 18.442], [-7.122, -2.488, 18.451], [-4.788, -4.227, 18.45], [-5.615, -6.837, 18.413], [-6.436, -9.45, 18.413], [-0.765, -0.759, 18.446], [0.74, -5.081, 18.46], [-0.072, -7.703, 18.424], [-2.532, -10.759, 20.823], [-5.533, -2.064, 20.856], [-3.188, -3.789, 20.863], [-4.019, -6.395, 20.795], [-4.866, -9.012, 20.788], [-7.873, -0.327, 20.835], [-0.014, -2.927, 20.87], [-6.358, -4.66, 20.836], [-7.203, -7.27, 20.781], [0.646, -9.884, 20.802], [-2.354, -1.197, 20.846], [-0.844, -5.527, 20.826], [-1.688, -8.145, 20.783]]}, "structure_relaxed_in_r2scan": {"lattice_angstrom": [[-8.692, 0.0, 0.0], [2.173, -11.292, 0.0], [0.114, 2.051, 39.949]], "species": ["Ta", "Ta", "Ta", "Ta", "Ta", "Ta", "Ta", "Ta", "Ta", "Ta", "Ta", "Ta", "Ta", "Ta", "Ta", "Ta", "Ta", "Ta", "Ta", "Ta", "Ta", "Ta", "Ta", "Ta", "Ta", "Ta", "Se", "Se", "Se", "Se", "Se", "Se", "Cd", "Cd", "Cd", "Cd", "Cd", "Se", "Se", "Se", "Se", "Se", "Se", "Cd", "Cd", "Cd", "Cd", "Cd", "Cd", "Se", "Se", "Se", "Se", "Se", "Se", "Cd", "Cd", "Cd", "Cd", "Cd", "Cd", "Se", "Se", "Se", "Se", "Se", "Se", "Cd", "Cd", "Cd", "Cd", "Cd", "Cd", "Se", "Se", "Se", "Se", "Se", "Se", "Cd", "Cd", "Cd", "Cd", "Cd", "Cd", "Se", "Se", "Se", "Se", "Se", "Se", "Cd", "Cd", "Cd", "Cd", "Cd", "Cd", "Se", "Se", "Se", "Se", "Se", "Se", "Cd", "Cd", "Cd", "Cd", "Cd", "Cd", "Se", "Se", "Se", "Se", "Se", "Se", "Se", "Se", "Ta", "Ta", "Ta", "Ta", "Ta", "Ta", "Ta", "Ta", "Ta", "Ta", "Ta", "Ta", "Ta", "Ta", "Ta", "Ta", "Ta", "Ta", "Ta", "Ta", "Ta", "Ta", "Ta", "Ta", "Ta", "Ta", "Ta", "Ta", "Ta", "Ta", "Ta", "Ta", "Ta", "Ta", "Ta", "Ta", "Ta", "Ta", "Ta", "Ta", "Ta", "Ta", "Ta", "Ta", "Ta", "Ta", "Ta", "Ta", "Ta", "Ta", "Ta", "Ta"], "cartesian_positions_angstrom": [[-5.697, -8.858, -16.847], [-3.374, -10.594, -16.844], [-0.064, -0.176, -16.804], [-0.232, -9.746, -16.827], [-3.263, -1.084, -16.774], [-2.531, -7.979, -16.791], [-7.246, -4.541, -16.746], [0.641, -7.138, -16.761], [-4.042, -3.681, -16.737], [-0.882, -2.784, -16.709], [-6.427, -1.941, -16.708], [-4.873, -6.249, -16.75], [-1.688, -5.385, -16.725], [1.415, -9.296, -14.56], [-4.972, -10.993, -14.486], [-4.091, -8.406, -14.476], [-5.71, -4.183, -14.439], [-1.872, -10.171, -14.486], [-1.748, -0.541, -14.434], [-0.904, -7.555, -14.404], [-4.862, -1.478, -14.396], [-2.425, -3.192, -14.368], [-0.057, -4.972, -14.308], [-6.458, -6.751, -14.349], [-8.032, -2.312, -14.31], [-3.254, -5.789, -14.326], [-5.629, -9.198, -12.582], [-0.128, -9.726, -12.597], [-4.202, -3.548, -12.48], [-2.601, -7.702, -12.461], [-6.628, -1.138, -12.419], [-1.139, -1.9, -12.375], [-7.288, -3.959, -11.834], [0.589, -6.835, -11.848], [-3.93, -0.517, -11.785], [-1.587, -4.717, -11.768], [-5.11, -6.426, -11.744], [-6.561, -3.742, -9.294], [0.05, -7.519, -9.332], [-4.426, -7.449, -9.311], [-2.145, -3.84, -9.288], [-4.275, -0.053, -9.238], [2.192, -11.266, -9.477], [-6.512, -8.888, -8.423], [0.019, -5.053, -8.36], [-2.196, -8.742, -8.515], [-4.356, -4.984, -8.389], [-6.61, -1.167, -8.448], [-1.985, -1.242, -8.424], [-6.519, -8.782, -5.757], [0.0, -5.018, -5.757], [-2.173, -8.782, -5.757], [-4.346, -5.018, -5.757], [-6.519, -1.255, -5.757], [-2.173, -1.255, -5.757], [-4.346, -7.528, -4.877], [-6.519, -3.764, -4.877], [0.0, -7.528, -4.877], [-2.173, -3.764, -4.877], [-4.346, 0.0, -4.877], [0.0, 0.0, -4.877], [-4.346, -7.528, -2.212], [-6.519, -3.764, -2.212], [0.0, -7.528, -2.212], [-2.173, -3.764, -2.212], [-4.346, 0.0, -2.212], [0.0, 0.0, -2.212], [-6.519, -8.782, -1.332], [0.0, -5.018, -1.332], [-2.173, -8.782, -1.332], [-4.346, -5.018, -1.332], [-6.519, -1.255, -1.332], [-2.173, -1.255, -1.332], [-6.519, -8.782, 1.332], [0.0, -5.018, 1.332], [-2.173, -8.782, 1.332], [-4.346, -5.018, 1.332], [-6.519, -1.255, 1.332], [-2.173, -1.255, 1.332], [-4.346, -7.528, 2.212], [-6.519, -3.764, 2.212], [0.0, -7.528, 2.212], [-2.173, -3.764, 2.212], [-4.346, 0.0, 2.212], [0.0, 0.0, 2.212], [-4.346, -7.528, 4.877], [-6.519, -3.764, 4.877], [0.0, -7.528, 4.877], [-2.173, -3.764, 4.877], [-4.346, 0.0, 4.877], [0.0, 0.0, 4.877], [-6.519, -8.782, 5.757], [0.0, -5.018, 5.757], [-2.173, -8.782, 5.757], [-4.346, -5.018, 5.757], [-6.519, -1.255, 5.757], [-2.173, -1.255, 5.757], [-6.509, -8.817, 8.385], [-0.049, -5.062, 8.441], [-2.058, -8.734, 8.442], [-4.42, -5.036, 8.398], [-6.516, -1.338, 8.399], [-2.188, -1.293, 8.508], [-4.31, -7.554, 9.123], [-6.488, -11.318, 9.212], [-2.222, -11.268, 9.183], [-6.586, -3.861, 9.442], [-2.22, -3.825, 9.33], [0.121, -7.527, 9.509], [-5.468, -2.717, 11.742], [-7.227, -6.105, 11.707], [0.471, -9.325, 11.73], [-4.621, -8.154, 11.774], [-3.006, -4.833, 11.8], [-0.16, -3.09, 11.879], [-2.41, -10.846, 11.898], [-7.9, -0.084, 11.912], [-6.398, -9.409, 13.638], [-7.12, -2.408, 13.704], [-0.019, -7.618, 13.703], [-3.945, -1.597, 13.696], [-5.643, -6.799, 13.688], [-4.773, -4.226, 13.703], [-3.14, -8.622, 13.755], [-1.76, -3.415, 13.769], [-0.857, -0.805, 13.762], [-0.8, -10.281, 13.748], [0.656, -4.957, 13.79], [-4.066, -11.159, 13.829], [-2.368, -6.09, 13.875], [-4.839, -9.007, 16.06], [-5.522, -2.036, 16.075], [-7.178, -7.235, 16.07], [-0.039, -2.91, 16.108], [0.709, -9.842, 16.096], [-6.362, -4.637, 16.095], [-4.032, -6.428, 16.11], [-7.881, -0.309, 16.106], [-2.364, -1.194, 16.114], [-1.625, -8.13, 16.113], [-3.223, -3.829, 16.117], [-2.472, -10.743, 16.134], [-0.836, -5.521, 16.164], [-0.906, -10.313, 18.443], [-3.946, -1.617, 18.445], [-1.612, -3.346, 18.465], [-2.435, -5.965, 18.467], [-3.254, -8.584, 18.433], [-4.106, -11.178, 18.461], [-7.106, -2.477, 18.455], [-4.791, -4.231, 18.446], [-5.606, -6.821, 18.404], [-6.409, -9.434, 18.431], [-0.757, -0.753, 18.452], [0.74, -5.072, 18.454], [-0.069, -7.705, 18.436], [-2.52, -10.745, 20.852], [-5.529, -2.044, 20.859], [-3.184, -3.777, 20.847], [-4.015, -6.387, 20.808], [-4.86, -9.012, 20.81], [-7.876, -0.315, 20.864], [-0.012, -2.91, 20.857], [-6.361, -4.636, 20.836], [-7.196, -7.265, 20.791], [0.654, -9.874, 20.824], [-2.352, -1.188, 20.862], [-0.831, -5.506, 20.836], [-1.678, -8.143, 20.804]]}}], "notes_on_the_results": {"notes": ["in cells 1, 2 and 3 the two interfaces together are rich in the semiconductor's anions, as the search could choose among a face's endings and add atoms; a real contact with fewer to draw on could have another barrier", "at electron barriers under 0.16 eV the Fermi level is inside r²SCAN's own conduction band, whose electrons may hold the barrier up", "the search could add or remove atoms at the chemical potentials given, as if from a reservoir, and the interface energy includes what that gained; had the two crystals been their only source, with pure elements left over, the same cells would give 0.71 J/m², or less if those elements reacted in turn", "the calculated gap is 0.2 to 0.4 eV narrower than the measured one"]}, "run_times": ["structure search with the learned potential PET-MAD, 3 runs (109 to 169 atoms): 441 to 640 s each on 16 vCPUs (AMD EPYC).", "r²SCAN relaxation in our DFT code, 2 runs (109 to 161 atoms): 283 to 569 s each on 16 vCPUs (AMD EPYC).", "r²SCAN single point in our DFT code (161 atoms): 414 s on 60 vCPUs (AMD EPYC).", "r²SCAN single point in our DFT code (109 atoms): 226 s on 16 vCPUs (AMD EPYC).", "r²SCAN relaxation in our DFT code (169 atoms): 323 s on 60 vCPUs (AMD EPYC).", "r²SCAN single point in our DFT code (169 atoms): 211 s on 60 vCPUs (AMD EPYC)."]}